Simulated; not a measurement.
{"material": "amorphous SiO₂/largely crystalline HfO₂ with an oxide layer of Ta, at 10.9×10¹⁴ cations/cm²", "family": "thinner and thicker dipole layers between amorphous silica and largely crystalline hafnia", "design": {"dopant": "Ta", "codopant": null, "share": 50, "cations": 12}, "added_cations_1e14_per_cm2": {"Ta": 10.88}, "method": "Learned potentials made this structure. NEP89 quenched the two films, and PET-MAD relaxed them, and then, with every mass set to 25 u, melted the middle of the stack at 5000 K, held it at 3200 K for 4.5 ps, cooled it to 1400 K in 9 ps and then to 100 K, and relaxed it. r²SCAN at 500 eV (PAW, Γ point, dipole correction) then relaxed it for up to 12 steps, towards 0.12 eV/Å. Atoms tagged 0 stayed where the potentials put them, and those tagged 2 moved as one body. The undoped stacks' and crystalline oxides' values were calculated beforehand in the DFT code, with the same PAW files. A threshold shift is the vacuum step of a blank, which is the same stack with a layer of HfO₂, less this stack's. The blank's layer has as many cations as this one. What HSE06 adds to the blank is taken from a blank with eight. No cell was tested for whether bonds still join the silica to the hafnia.", "check_against_measurements": "At this dose the method failed its check. With La, Al and Y, mean shifts from the blank were 0.37 V off, where predicting no shift gives 0.29, though the three came out in the measured order. From the stack with no layer, which wasn't the check's zero, they were 0.20 V off. The measured values were interpolated or scaled from other doses, and the other elements and quantities are unchecked at this one. Measured with Ta alone, in other stacks: about +0.1 V from a cap of unknown dose (Sato et al., VLSI Symposium 2008).", "limits": "There is no silicon channel, gate metal or fixed charge, and the layer was put at the interface by hand. The potentials have no explicit long-range electrostatics. PET-MAD's energies favour large dipoles more than r²SCAN's do, so it probably exaggerates differences between layers. The slab's free faces can set its gap. The melt's height is fixed by an assumed volume for each oxide, which the added thickness mostly repeats.", "note": "This is one small glass. Its step scatters from glass to glass by 0.6 to 1.2 V, depending on the layer, so only the mean of many is a prediction. A state's shares are as the DFT code divides it among the atoms, and another division would give other shares.", "zero_of_the_shifts": "The blank only adds HfO₂ to HfO₂, which should shift nothing, yet its vacuum step lies 0.41 ± 0.05 V from that of the stack with no layer, for an unknown cause. So the zero of these shifts is unsure by about that much, and those from the blank were mostly more negative than the measured ones. This layer's mean shift is negative from the blank and positive from the stack with no layer, so the calculation doesn't show which way it moves a threshold.", "threshold_shift_of_all_cells_V": {"mean": -0.365, "standard_error": 0.061, "cells": 128, "mean_from_the_stack_with_no_layer": 0.045}, "r2SCAN": {"vacuum_step_hafnia_less_silica_eV": -1.107, "slab_gap_eV": 3.933, "highest_filled_state_shares": {"O": 0.96, "Si": 0.0, "Hf": 0.04, "Ta": 0.01}, "lowest_empty_state_shares": {"O": 0.35, "Si": 0.01, "Hf": 0.04, "Ta": 0.6}, "threshold_shift_V": -0.688, "largest_force_left_eV_per_angstrom": 0.395, "dopants": {"Ta": {"effective_coordination_number": 5.08, "oxygen_bond_angstrom": 1.94, "share_of_its_oxygens_on_Si": 0.25, "share_of_its_oxygens_on_Hf": 0.48}}, "Si_O_Si_bridges": 42, "oxygens_on_one_Si": 12, "O_O_bonds": 0}, "structure_from_the_learned_potentials": {"cell_angstrom": [10.5, 10.5, 32.0], "elements": "O O O O O O O O O O Si O O Si O Si O Si Si Si O O Si O Si Si O O O O O O O O O Si Si Si Si O O O O Si Si Si Si O O O O O O Si O Si Si Si O Si Si O O O Si O O O O O O O O O Hf O O Hf O O O O Hf Hf O Hf Hf O O O O O O O Hf Hf Hf O O O Hf O O O O Hf O O O O O Hf Hf O O O O Hf O O O Hf Hf O O Hf Hf O O O Hf O Hf O O Hf Hf O Hf O Hf O O O O O O Ta Ta Ta O O O O O O Ta O O O Ta Ta O O Ta Ta O O O O O O O Ta O Ta O O O Ta O O O O O Ta", "tags": "111111010110011001101100110001111110100000001100101011010100010101000000212212122222111121121111122112211112221212222211212122112222211111212211111111111111111111111111111111111111111111", "positions_angstrom": [[2.002, 4.737, 11.167], [5.043, 7.93, 13.518], [0.924, 2.499, 11.783], [0.487, 10.454, 11.193], [10.003, 4.244, 10.765], [7.831, 5.624, 16.441], [4.453, 9.65, 7.096], [9.606, 10.468, 13.812], [8.537, 1.467, 6.648], [8.843, 6.715, 11.115], [3.226, 5.493, 11.856], [7.376, 3.233, 5.335], [0.946, 4.693, 7.337], [5.681, 4.547, 13.225], [5.751, 0.658, 11.15], [6.876, 3.673, 9.258], [5.668, 2.308, 6.86], [5.961, 1.573, 12.512], [0.986, 3.621, 10.648], [7.638, 4.477, 6.376], [7.494, 4.689, 10.316], [7.04, 2.099, 9.612], [7.037, 1.801, 6.12], [3.736, 7.984, 9.155], [6.414, 4.799, 16.384], [10.003, 10.119, 9.922], [4.227, 7.091, 6.749], [0.634, 2.072, 6.928], [2.06, 8.692, 7.23], [8.719, 9.428, 10.685], [6.373, 5.871, 12.62], [4.218, 5.791, 10.628], [7.266, 1.028, 13.281], [7.975, 7.653, 20.846], [10.274, 8.247, 12.536], [10.15, 5.696, 7.36], [8.846, 8.188, 11.758], [1.544, 3.213, 7.666], [5.978, 0.838, 9.507], [6.539, 0.26, 5.743], [0.088, 8.867, 9.062], [5.784, 6.479, 8.725], [7.687, 3.846, 7.874], [4.573, 2.698, 7.986], [6.178, 7.481, 12.482], [4.848, 7.058, 9.894], [0.469, 8.68, 7.48], [9.09, 5.178, 6.235], [5.723, 7.884, 10.967], [5.279, 3.87, 8.9], [4.566, 1.503, 13.425], [10.352, 9.984, 6.704], [9.53, 2.527, 13.715], [8.62, 1.2, 14.165], [9.738, 0.863, 8.835], [0.589, 2.531, 13.35], [5.798, 6.813, 7.118], [8.961, 5.369, 10.289], [4.536, 1.378, 8.942], [9.944, 0.983, 7.234], [3.575, 8.362, 7.566], [7.576, 8.242, 12.757], [6.461, 5.6, 6.289], [6.646, 3.315, 17.004], [6.073, 9.755, 6.959], [6.191, 3.204, 12.445], [9.519, 5.755, 8.854], [6.605, 8.215, 6.807], [3.15, 3.108, 7.325], [6.627, 10.364, 8.375], [1.504, 2.949, 9.254], [10.481, 7.232, 6.963], [4.621, 1.185, 24.848], [2.96, 4.744, 23.013], [1.119, 7.906, 26.238], [1.116, 9.16, 24.654], [3.542, 3.454, 15.694], [6.368, 5.321, 25.137], [6.556, 2.713, 22.626], [1.121, 6.434, 24.85], [6.367, 3.946, 26.607], [8.115, 9.162, 24.655], [9.868, 5.323, 25.137], [4.621, 2.654, 26.239], [6.425, 1.266, 19.034], [1.112, 4.091, 22.43], [9.476, 9.974, 19.015], [9.829, 4.994, 23.08], [8.118, 6.437, 24.847], [7.904, 10.079, 20.658], [2.769, 0.074, 23.04], [1.122, 3.908, 24.658], [2.604, 6.467, 15.027], [0.93, 9.208, 21.475], [2.281, 8.789, 19.904], [8.167, 9.07, 22.494], [1.236, 7.854, 22.837], [2.87, 1.507, 26.665], [2.868, 3.948, 26.616], [10.388, 4.219, 20.72], [8.484, 3.427, 22.518], [9.864, 1.508, 26.665], [2.87, 6.758, 26.665], [6.105, 5.192, 23.114], [9.678, 7.662, 22.688], [9.943, 2.672, 19.498], [3.166, 8.098, 22.001], [6.368, 9.198, 26.613], [8.119, 1.19, 24.839], [4.619, 6.436, 24.846], [5.841, 6.99, 19.616], [9.866, 0.072, 25.138], [4.744, 3.782, 22.472], [6.367, 6.755, 26.664], [9.868, 6.758, 26.663], [4.625, 9.161, 24.652], [4.616, 3.909, 24.656], [2.868, 0.072, 25.137], [4.908, 5.088, 20.873], [9.842, 10.404, 23.01], [1.118, 1.184, 24.854], [4.569, 9.398, 22.534], [4.62, 7.906, 26.237], [6.459, 0.026, 22.943], [2.869, 9.199, 26.606], [8.119, 2.656, 26.234], [6.506, 1.272, 21.084], [5.962, 4.586, 14.829], [8.119, 3.914, 24.652], [6.373, 1.505, 26.662], [8.118, 7.906, 26.238], [9.867, 3.949, 26.609], [6.371, 0.069, 25.137], [5.377, 5.517, 17.395], [10.319, 2.385, 22.702], [9.626, 6.199, 21.054], [6.423, 6.33, 21.509], [2.533, 0.241, 20.431], [1.119, 2.658, 26.242], [10.431, 0.771, 20.407], [2.87, 5.32, 25.142], [9.864, 9.199, 26.61], [7.97, 5.058, 21.318], [5.307, 9.852, 20.696], [1.418, 1.157, 13.786], [3.974, 8.869, 15.602], [0.01, 7.166, 16.723], [4.226, 5.6, 18.968], [9.504, 5.556, 17.342], [3.206, 8.064, 14.021], [0.406, 4.691, 16.261], [1.998, 2.426, 21.575], [1.33, 8.898, 14.887], [5.204, 9.036, 18.204], [9.535, 6.298, 19.047], [9.251, 3.859, 18.08], [6.529, 8.781, 19.531], [8.885, 1.277, 18.312], [1.115, 6.235, 21.694], [3.05, 0.79, 15.804], [0.732, 9.805, 13.006], [0.964, 0.729, 22.019], [8.26, 1.361, 15.704], [0.489, 8.618, 19.016], [0.934, 8.763, 16.778], [4.259, 10.131, 16.998], [5.867, 0.506, 16.466], [3.813, 1.081, 18.271], [4.604, 2.174, 21.119], [2.618, 9.448, 12.85], [2.766, 5.452, 17.544], [3.634, 3.822, 19.227], [2.543, 9.232, 17.802], [3.121, 2.031, 14.531], [10.22, 10.055, 17.028], [2.223, 4.897, 15.914], [3.167, 7.023, 19.499], [8.26, 2.349, 20.804], [2.766, 6.855, 12.533], [7.191, 1.575, 17.332], [6.187, 8.019, 22.602], [4.055, 4.573, 12.948], [7.886, 9.006, 18.275], [1.356, 2.411, 18.911], [1.617, 3.509, 14.16], [3.043, 2.033, 19.657]]}, "structure_after_r2SCAN": {"cell_angstrom": [10.5, 10.5, 32.0], "elements": "O O O O O O O O O O Si O O Si O Si O Si Si Si O O Si O Si Si O O O O O O O O O Si Si Si Si O O O O Si Si Si Si O O O O O O Si O Si Si Si O Si Si O O O Si O O O O O O O O O Hf O O Hf O O O O Hf Hf O Hf Hf O O O O O O O Hf Hf Hf O O O Hf O O O O Hf O O O O O Hf Hf O O O O Hf O O O Hf Hf O O Hf Hf O O O Hf O Hf O O Hf Hf O Hf O Hf O O O O O O Ta Ta Ta O O O O O O Ta O O O Ta Ta O O Ta Ta O O O O O O O Ta O Ta O O O Ta O O O O O Ta", "tags": "111111010110011001101100110001111110100000001100101011010100010101000000212212122222111121121111122112211112221212222211212122112222211111212211111111111111111111111111111111111111111111", "positions_angstrom": [[2.362, 4.135, 11.286], [4.87, 7.52, 13.374], [0.543, 2.42, 11.708], [0.505, 10.366, 11.177], [10.325, 4.646, 10.888], [7.744, 5.146, 16.625], [4.453, 9.65, 7.096], [9.62, 10.304, 13.794], [8.537, 1.467, 6.648], [8.617, 6.796, 10.974], [3.262, 5.282, 11.885], [7.376, 3.233, 5.335], [0.946, 4.693, 7.337], [5.801, 4.426, 13.211], [5.778, 0.58, 11.125], [6.876, 3.673, 9.258], [5.668, 2.308, 6.86], [6.002, 1.471, 12.491], [1.017, 3.557, 10.689], [7.638, 4.477, 6.376], [7.661, 4.532, 10.35], [7.022, 2.094, 9.597], [7.037, 1.801, 6.12], [3.736, 7.984, 9.155], [6.32, 4.38, 16.401], [9.989, 10.114, 9.916], [4.227, 7.091, 6.749], [0.634, 2.072, 6.928], [2.06, 8.692, 7.23], [8.665, 9.488, 10.675], [6.54, 5.737, 12.618], [4.13, 5.808, 10.643], [7.288, 0.902, 13.266], [7.921, 6.902, 20.755], [10.179, 8.13, 12.423], [10.15, 5.696, 7.36], [8.718, 8.212, 11.713], [1.544, 3.213, 7.666], [5.978, 0.838, 9.507], [6.539, 0.26, 5.743], [0.088, 8.867, 9.062], [5.784, 6.479, 8.725], [7.687, 3.846, 7.874], [4.573, 2.698, 7.986], [6.168, 7.319, 12.463], [4.823, 7.032, 9.892], [0.469, 8.68, 7.48], [9.09, 5.178, 6.235], [5.752, 7.79, 10.96], [5.279, 3.87, 8.9], [4.605, 1.391, 13.381], [10.352, 9.984, 6.704], [9.524, 2.355, 13.845], [8.623, 1.01, 14.186], [9.738, 0.863, 8.835], [0.533, 2.369, 13.307], [5.798, 6.813, 7.118], [9.023, 5.413, 10.312], [4.536, 1.378, 8.942], [9.944, 0.983, 7.234], [3.575, 8.362, 7.566], [7.482, 8.226, 12.771], [6.461, 5.6, 6.289], [6.408, 2.856, 16.936], [6.073, 9.755, 6.959], [6.243, 3.09, 12.383], [9.519, 5.755, 8.854], [6.605, 8.215, 6.807], [3.15, 3.108, 7.325], [6.627, 10.364, 8.375], [1.504, 2.949, 9.254], [10.481, 7.232, 6.963], [4.551, 0.393, 24.787], [2.89, 3.95, 22.959], [1.049, 7.114, 26.177], [1.046, 8.368, 24.594], [3.473, 3.2, 15.667], [6.298, 4.53, 25.076], [6.472, 1.975, 22.561], [1.051, 5.643, 24.789], [6.297, 3.155, 26.547], [8.045, 8.37, 24.594], [9.798, 4.532, 25.077], [4.55, 1.863, 26.178], [6.339, 0.849, 19.012], [1.036, 3.335, 22.388], [9.316, 9.282, 18.861], [9.737, 4.224, 23.027], [8.048, 5.646, 24.787], [7.771, 9.341, 20.544], [2.641, -0.684, 22.951], [1.052, 3.117, 24.597], [2.457, 6.209, 15.141], [0.92, 8.409, 21.319], [2.171, 8.215, 19.651], [8.105, 8.316, 22.407], [1.208, 7.119, 22.767], [2.8, 0.715, 26.604], [2.798, 3.156, 26.555], [10.29, 3.462, 20.692], [8.409, 2.666, 22.465], [9.794, 0.716, 26.604], [2.8, 5.967, 26.605], [6.049, 4.459, 23.044], [9.603, 6.913, 22.619], [9.837, 1.948, 19.453], [3.162, 7.244, 22.205], [6.298, 8.407, 26.552], [8.049, 0.398, 24.778], [4.549, 5.645, 24.785], [5.749, 6.29, 19.552], [9.796, -0.72, 25.078], [4.673, 3.077, 22.411], [6.297, 5.964, 26.604], [9.798, 5.966, 26.603], [4.554, 8.369, 24.592], [4.546, 3.118, 24.596], [2.798, -0.719, 25.077], [4.813, 4.405, 20.812], [9.794, 9.605, 22.912], [1.048, 0.393, 24.794], [4.51, 8.624, 22.487], [4.55, 7.114, 26.176], [6.391, -0.727, 22.889], [2.799, 8.407, 26.546], [8.048, 1.864, 26.173], [6.401, 0.572, 21.03], [6.062, 4.335, 14.804], [8.049, 3.122, 24.591], [6.303, 0.713, 26.601], [8.048, 7.115, 26.178], [9.797, 3.158, 26.548], [6.301, -0.722, 25.076], [5.186, 5.052, 17.335], [10.255, 1.595, 22.643], [9.565, 5.447, 21.057], [6.364, 5.586, 21.433], [2.449, -0.422, 20.34], [1.048, 1.866, 26.181], [10.341, 0.007, 20.291], [2.799, 4.528, 25.081], [9.793, 8.408, 26.549], [7.895, 4.301, 21.245], [5.194, 9.156, 20.629], [1.442, 0.993, 13.616], [3.948, 8.494, 15.465], [-0.067, 6.484, 16.551], [4.097, 5.006, 18.942], [9.463, 4.863, 17.372], [3.056, 7.71, 13.958], [0.358, 3.975, 16.335], [1.89, 1.697, 21.471], [1.226, 8.541, 14.761], [5.097, 8.461, 18.127], [9.704, 5.597, 19.039], [9.007, 3.164, 18.07], [6.411, 8.076, 19.458], [8.769, 0.592, 18.25], [1.047, 5.444, 21.709], [3.154, 0.473, 15.682], [0.713, 9.611, 12.945], [0.887, -0.039, 21.911], [8.22, 1.083, 15.712], [0.394, 7.996, 18.801], [0.79, 8.128, 16.626], [4.232, 9.647, 16.925], [5.884, -0.009, 16.478], [3.732, 0.484, 18.23], [4.492, 1.504, 21.06], [2.575, 9.163, 12.802], [2.591, 4.974, 17.596], [3.491, 3.212, 19.166], [2.432, 8.685, 17.592], [3.122, 1.775, 14.473], [9.998, 9.347, 16.861], [2.094, 4.546, 15.909], [3.112, 6.459, 19.567], [8.22, 1.555, 20.799], [2.456, 6.468, 12.558], [7.117, 1.172, 17.317], [6.148, 7.278, 22.513], [4.198, 4.564, 13.005], [7.759, 8.237, 18.19], [1.242, 1.741, 18.843], [1.61, 3.326, 14.071], [2.928, 1.429, 19.617]]}, "run_times": ["melt and quench of 2 cells with the learned potential PET-MAD, 64 runs (186 atoms): 2,757 to 5,511 s each on 4 vCPUs (AMD EPYC, Intel Xeon).", "r²SCAN relaxation, 128 runs (186 atoms): 140 to 1,916 s each on 16 vCPUs (AMD EPYC, Intel Xeon).", "HSE06 single point, 4 runs (186 atoms): 699 to 1,373 s each on 16 vCPUs (AMD EPYC, Intel Xeon)."]}